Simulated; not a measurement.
{"formula": "ScMn6Sn6", "space_group": "P6/mmm", "property": "dilute substitutional solute", "of": {"solute": "Ca"}, "method": {"name": "r²SCAN supercell, relaxed in a fixed cell and corrected for its strain", "program": "dft", "known_error": "In pure non-magnetic metals, plain r²SCAN missed 22 measured heats of solution by 0.13 eV on average and up to 0.5, 32 changes of volume by 0.6 Å³ and up to 3.8, with transition metals' the worst, and 18 bindings with a vacancy by 0.07 eV and up to 0.2, and all three heats at saturation were 0.3 to 0.7 eV too high; no compound was checked; no magnet was checked in this functional."}, "notes": ["One atom of Ca took the place of one of Sc or Sn or Mn in an antiferromagnetic supercell of 52 atoms that repeats every 10.6 Å, and the atoms were relaxed in the fixed cell. Each of six unlike sites was calculated.", "An element's sites are numbered in the order in which the structure lists them.", "The values leave out spin–orbit coupling.", "The remaining notes are on the crystal's structure and ground state.", "r²SCAN can give a metal moments that are too large, or that the real one lacks, and can choose the wrong order.", "r²SCAN's large moments on Mn made several metals' volumes over 5% too large in our tests."], "caution": "The crystal's structure or ground state is in some doubt; see the notes after the results.", "structure": {"cell": {"a": 5.57, "c": 9.061}, "sites": [["Sc", "1a", 0, 0, 0], ["Mn", "6i", 0.5, 0, 0.2466], ["Sn", "2c", "1/3", "2/3", 0], ["Sn", "2d", "1/3", "2/3", 0.5], ["Sn", "2e", 0, 0, 0.3324]], "relaxed_in": "r²SCAN", "starting_structure": "a calculated one from the Materials Project"}, "values": {"replaces": "Sc", "heat_of_solution_from_its_element_eV": -1.42, "chemical_potential_of_the_replaced_atom_for_that_heat_from_its_element_eV": -1.42, "heat_of_solution_at_saturation_eV": 0.23, "change_of_volume_Å3_per_solute_atom": 10.6}, "ground_state": {"method": "r²SCAN", "program": "dft", "energy_above_hull_meV_per_atom": 3, "magnetic_order": "antiferromagnetic", "kind_of_order_is_decided_in_this_method": false}, "notes_on_the_results": {"notes": ["Its heat of solution on Sc is −1.42 eV, counted from fcc Ca (space group Fm-3m), so dissolving it gives off heat. That is for the growth of the host that favours the solute most, with a chemical potential, counted from the element at 0 K, of −1.42 eV for Sc, in equilibrium with elemental Sn and solid ScSn₂ from the Materials Project. The heat would be −0.03 eV on Sn3, 0.16 eV on Sn2, 0.77 eV on Mn, 0.82 eV on Mn and 1.35 eV on Sn1, in the growth that favours each. So those differences needn't be site preferences. The Ca prefers the site of Sc to that of Sn3 by 1.42 eV where the host is grown poorest in Sc or Mn, and the site of Sc to that of Sn3 by 1.33 eV where it is poorest in Sn. At saturation the heat on Sc is 0.23 eV, with chemical potentials, counted from the elements at 0 K, of −1.64 eV for Ca and −1.42 eV for Sc, in equilibrium with solid ScSn₂ from the Materials Project and solid CaSn₂ (structure by analogy). That heat depends on how stable solid CaSn₂ really is, for which only a predicted structure was used. The higher the heat at saturation, the less dissolves.", "With the Ca on Sc, relaxing moves the nearest atoms: 8 Sn by 0.05 Å outwards on average; 12 Mn by 0.01 Å outwards. The Ca stays on the site, and as nearest neighbours has 8 Sn at 3.08 to 3.29 Å and 12 Mn at 3.56 to 3.60 Å. By the cell's stress and the host's bulk modulus, each atom of Ca would swell the crystal by 10.6 Å³, or 57% of a mean atom's volume. For the fixed cell's strain, 0.02 eV has been taken off its energy there. The Ca has next to no moment.", "On Sn2 the Ca would change the volume by +15.2 Å³, and has 6 Mn at 2.90 Å and 3 Sn at 3.21 Å. On Mn it would change the volume by +29.1 Å³, and has 4 Mn at 2.86 to 2.92 Å and 6 Sn at 2.93 to 3.03 Å. On Mn it would change the volume by +29.7 Å³, and has 4 Mn at 2.87 to 2.91 Å and 6 Sn at 2.93 to 3.03 Å.", "With the Ca on Sn3, a check fails. Of the 19 atoms over 5.6 Å away, it moves 1 by more than the 0.5 Å that is allowed. The largest such move is Sc's 0.54 Å, so the supercell may be too small for it, or the crystal unstable. That bears only on a much dearer site's figure.", "No site between the atoms was calculated. Each cell was relaxed again after the Ca had been pushed 0.3 Å off its place, so that no symmetry could hold it. That gained no more than 0.02 eV. A lower form may still have been missed. Zero-point motion and the entropy of vibrations are left out.", "The remaining notes are on the crystal's structure and ground state.", "The magnetic order is undecided, since the lowest states are too close to rank with confidence.", "In its magnetic order, a distortion strains the crystal by up to 0.7% and shifts atoms by up to 0.03 Å, which is averaged out in the structure that is given."]}, "run_times": {"this_property": ["Choice of a supercell: 3 s on 16 vCPUs (Intel Xeon).", "r²SCAN single point (26 atoms, 360 k-points, spin-polarised): 7 s on one H100 GPU.", "r²SCAN single point, 8 runs (spin-polarised): from 2.0 min (26 atoms, 360 k-points) to 12 min (52 atoms, 180 k-points) on 16 vCPUs, summing to 65 min.", "r²SCAN relaxation in a fixed cell, 18 runs (52 atoms, 3×3×3 k-mesh, spin-polarised): from 85 s (4 steps) to 5.2 min (7 steps) on 16 vCPUs, summing to 62 min.", "Together these used 34 vCPU-hours and 7 s of an H100.", "Its runs, timed or not, include those on the perfect crystal, but not any shared ones behind its elements' energies and its competing phases."]}}